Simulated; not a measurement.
{"formula": "Cu(O2)(SeO3)", "space_group": "P2_12_12_1", "property": "magnetic ground state among collinear orders", "method": {"name": "r²SCAN", "program": "dft", "known_error": "On insulators without a U in our tests, it told rightly whether a magnet has a net moment or is an antiferromagnet in 124 of 135, missed measured ordered moments by 0.4 μB on average, and gave an order to 9 of 22 that really have none. Its competing phases and elements may have used any of our builds. Put on one zero, their energies agreed within 0.13 meV per atom in nine of ten, but about one magnetic run in fifty ended in another state."}, "notes": ["The moments are spins alone, and a site's is that within a sphere whose radius is about 0.4 of its atom's shortest bond.", "A label such as O1 counts that element's sites, in the structure's order."], "caution": "Some of these results are doubtful; see the notes after them.", "structure": {"cell": {"a": 5.232, "b": 7.268, "c": 10.704}, "sites": [["Cu", "4a", 0.2571, 0.0343, 0.4028], ["Se", "4a", 0.0924, 0.1852, 0.1383], ["O", "4a", 0.0202, 0.0938, 0.2815], ["O", "4a", 0.0608, 0.7218, 0.9042], ["O", "4a", 0.0805, 0.6098, 0.8194], ["O", "4a", 0.0643, 0.9881, 0.0514], ["O", "4a", 0.2001, 0.7774, 0.3968]], "relaxed_in": "r²SCAN", "starting_structure": "a calculated one from the Alexandria database"}, "values": {"magnetic_order": "antiferromagnetic", "kind_of_order_is_decided_in_this_method": true, "net_moment_μB_per_formula_unit": 0.0, "site_moments_μB": {"Cu": [0.43, -0.43], "O1": [0.05, -0.05], "O2": [0.43, -0.43], "O3": [0.53, -0.53], "O5": [0.09, -0.09]}, "list_of_orders": [{"order": "the ground state's order (spins opposed in all of the Cu–Cu pairs at 4.58 Å, all at 5.32 Å, none at 5.38 Å and all at 5.51 Å)", "energy_meV_per_magnetic_atom": -4.8}, {"order": "spins opposed in half of the Cu–Cu pairs at 4.58 Å, half at 5.32 Å, half at 5.38 Å and all at 5.51 Å", "energy_meV_per_magnetic_atom": -2.8}, {"order": "spins opposed in none of the Cu–Cu pairs at 4.58 Å, none at 5.32 Å, all at 5.38 Å and all at 5.51 Å", "energy_meV_per_magnetic_atom": -2.7}, {"order": "spins opposed in half of the Cu–Cu pairs at 4.58 Å, half at 5.32 Å, half at 5.38 Å and none at 5.51 Å", "energy_meV_per_magnetic_atom": -2.5}, {"order": "parallel spins on Cu", "energy_meV_per_magnetic_atom": 0}]}, "ground_state": {"method": "r²SCAN", "program": "dft", "energy_above_hull_meV_per_atom": 123}, "notes_on_the_results": {"notes": ["By their coarse meshes of k-points, the list's energies can be several meV off.", "Another structure of this formula, one from the Materials Project in space group P2_1/c, lies 39 meV per atom below the crystal.", "Spins are opposed in all of the Cu–Cu pairs at 4.58 Å and in none at 5.23 Å. The spins form alternating (010) layers, 3.6 Å apart.", "This is the lowest state found from 18 collinear starts. The list's distances and energies, per Cu, are from rougher runs with fewer k-points, on the structure relaxed from parallel spins. With the full k-points, and relaxed only where that promised a gain, this state lies 4.8 meV per Cu below the state whose large Cu spins are parallel. Relaxing this order promised next to no gain, so its structure is the one to which the parallel start relaxed. The list leaves out further states, from −2.4 up.", "Without a U, the gap in r²SCAN of a compound with moments on an open d shell can be several times too narrow."]}}